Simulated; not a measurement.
{"formula": "Sc3Pd2", "space_group": "P4/mbm", "property": "orbital make-up of the electronic states", "method": {"name": "r²SCAN, with Löwdin's projections of the states", "program": "our DFT code", "known_error": "In our tests on 61 crystals, our DFT code and VASP agreed within 0.05 eV on a centre and 1 point on a share nine times in ten, but another choice of orbitals often changes a share by 10 to 60% of itself, and typically moves a centre by 0.1 eV, or by 0.3 for an early metal's d and 0.7 for a metal's p."}, "notes": ["Our DFT code projects the states on free atoms' orbitals, made orthogonal by Löwdin's method, and our own script averages over energy, so counts and shares are approximate.", "A shell's centre is the mean energy of the middle 80% of its filled states, over all its element's atoms, and its marks are the means around their 10% and 90% points. Its count includes its share of the bonds, so a formally empty shell has one too.", "Energies are from the Fermi level, and states are counted down to −12 eV, or −17 for Sc 3d. A shell may have gaps between its marks, so its centre is a mean and needn't be a level. Weight in a distant band can pull a mark far out, and the centre too.", "Densities of states are of both spins, and are converged to about 5%, except beside narrow peaks and in dips. Those at the Fermi level are averaged over about 0.1 eV, so beside a steep edge they take in its tail.", "The rest of the states lies in shells that aren't named, such as most elements' outer s, or in no orbital, as between the atoms. Most metals' empty p shells aren't projected on, so their neighbours' counts and shares take in part of that weight.", "The d shell of Sc is wide enough to take in part of the neighbours' states, so its weight in the filled states and at the Fermi level can be too high."], "structure": {"cell": {"a": 7.279, "c": 3.737}, "sites": [["Sc", "2a", 0, 0, 0], ["Sc", "4h", 0.1626, 0.6626, 0.5], ["Pd", "4g", 0.363, 0.863, 0]], "relaxed_in": "r²SCAN", "starting_structure": "a calculated one from the Alexandria database"}, "values": {"filled_shells": {"Sc 3d": {"electrons_per_atom": 1.7, "centre_eV": -1.92, "lower_mark_eV": -4.3, "upper_mark_eV": -0.2}, "Pd 4d": {"electrons_per_atom": 9.3, "centre_eV": -3.82, "lower_mark_eV": -4.6, "upper_mark_eV": -2.8}}, "states_at_the_fermi_level_per_eV_per_atom": 0.69, "mean_states_per_eV_per_atom_in_ranges_from_the_fermi_level": {"−1.5 to 0 eV": 0.57, "−0.3 to 0 eV": 0.89, "0 to 0.3 eV": 1.26, "0 to 1.5 eV": 1.38}, "shares_at_the_fermi_level_percent": {"Sc 3d": 71, "Pd 4d": 6, "the rest": 23}, "states_at_the_fermi_level_per_eV_per_atom_of_its_element": {"Sc 3d": 0.82, "Pd 4d": 0.1}}, "ground_state": {"method": "r²SCAN", "program": "our DFT code", "energy_above_hull_meV_per_atom": 56, "magnetic_order": "none"}, "notes_on_the_results": {"notes": ["Within 1.5 eV of the Fermi level the density of states, per eV and atom and averaged over about 0.1 eV, is highest (2.26) at +0.30 eV. It stays above half of that from +0.12 to +0.78 eV. Within 1.5 eV of the Fermi level it is lowest (0.37) at −0.95 eV."]}, "run_times": {"this_property": ["Our DFT code, r²SCAN single point with density of states (10 atoms, 250 k-points, 1,458-point k-mesh for the density of states): 21 s on 16 vCPUs (Intel Xeon)."]}}